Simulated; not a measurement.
{"film": "amorphous Ga–Zn oxide (Ga:Zn = 5:1)", "defect": "two H in an oxygen vacancy", "method": "Plane-wave PAW DFT in VASP 6.6.1, with the potentials In_d, Ga_d_GW, Zn, O and H, at 450 eV, in a periodic amorphous cell of about 72 metal atoms, made self-consistent at the one k-point (¼, ¼, ¼). Each run begins with a rough one in PBEsol, which in a charged cell gives a BRMIX warning, as it starts from neutral atoms. Every run is a single point at a structure that r²SCAN relaxed in our DFT code, in a cell that a learned potential had quenched. A defect's structure is a minimum from a search about one site. It needn't be the lowest there, nor its charge the stable one. The cell has one defect for about 100 O, and a uniform background cancels any charge. Its O are matched to the perfect film's by the least movement, which also names any vacant site, and a distance from the defect is from the nearest of that site and its H. r²SCAN and LAK are meta-GGAs, and HSE06 is a screened hybrid. A quadrupole coupling, as NMR sees it, is C_Q = eQV_zz/h, where V_zz is the largest principal value in size of the electric field gradient at the nucleus, with the atoms at rest and no spin. η is that tensor's asymmetry, from 0 to 1, and near 1 the sign of C_Q means little. Q is 2.85783 for ²H, −25.58 for ¹⁷O, 772 for ¹¹⁵In, 107 for ⁷¹Ga and 122 for ⁶⁷Zn, in mb (Pyykkö, Mol. Phys. 116, 1328, 2018), the last good to 8%. The cores are frozen, so their polarisation is left out. The atoms described are any H, any hydroxyl's O, the nearest metal to any H on metal and, where electrons are trapped, the nearby metal or pair of metals whose spheres gain most s electrons in r²SCAN. Beside an H, those must also match the metals that hold the electrons in our DFT code. If that leaves no O or no metal, the most changed one is added, which is that within 4 Å whose 1s level the defect moves most, up or down. In, Ga and Zn count as bonded to O within 2.65, 2.35 and 2.5 Å, and to H within 2.45, 2.2 and 2.25, and H to O within 1.3.", "film's_making": "The film is modelled by 8 cubic, periodic and stoichiometric cells of 174 atoms, with no surface and no hydrogen of their own. A learned potential cooled each from a melt, at 10 K/ps from 1,900 to 700 K, at no pressure. r²SCAN relaxed the cells to zero pressure, though a cube keeps a shear stress of about 1 GPa, and aged them: it put a vacancy (neutral, and +2) or a proton at each O, or a hydride beside each metal atom, relaxed, undid that and relaxed again, and kept any form that was over 0.04 eV lower with no O–O or metal–metal bond. A wider search can still find lower ones. A sputtered or ALD film isn't made so, and its structure may differ.", "known_errors": "Against PySCF's r²SCAN with all electrons in 11 small molecules, the gradients at In, Ga and Zn were on average 10 to 12% too small with the usual potentials, and 2 to 4% with semicore ones, which free the next s and p shells. With either they were about 4% too small at O, and 3% too large at H. In four cells of amorphous InGaZnO₄, semicore potentials raised In's by 10%, Ga's by 9% and Zn's by 4%. No value here is corrected for that. In five defects' cells with the usual potentials, a cutoff of 600 eV or four k-points moved an element's in r²SCAN by under 1% on average. No larger cell was tried, and no second code has repeated a film.", "lab_check": "Against seven measured couplings of Zn, Ga and O in crystalline oxides and hydroxides, r²SCAN's median miss was 20%, which misses our bar of 15%, LAK's 20% and HSE06's 18%. r²SCAN's were 20 to 26% too small at three Ga, 43% at the one Zn, and up to 17% too large at three O. With semicore potentials, which we tried afterwards, its median miss was 18%. We found none at In or H, or in a film.", "series": "Quadrupole couplings: pairs of H in oxygen vacancies in amorphous Ga–Zn oxide (Ga:Zn = 5:1)", "cell": {"name": "cell 8, site 132", "atoms_with_no_defect": "Ga60 Zn12 O102", "side_Å": 12.8, "film's_density_g/cm³": 5.2}, "charge": "0", "hydrogen_is": "two H on metals", "metals_about_the_vacant_site_in_the_perfect_film": "Ga3", "atoms_within_4_Å_of_the_defect_or_described_below,_by_their_numbers_in_this_cell,_xyz_in_Å": "the vacant site: 0.33 0.03 0.05; H 173: 0.00 0.00 0.00; H 174: 2.36 0.99 0.80; Ga 39: -0.78 1.08 -0.93; Ga 50: 2.34 -0.50 0.00; Zn 70: 2.61 0.69 2.49; Ga 59: -0.17 -1.19 1.76; O 164: 1.70 -1.19 1.66; O 155: 2.67 3.49 0.98; O 166: 2.97 0.46 -1.61; O 104: 1.63 -1.75 -1.34; O 135: -2.50 1.09 -0.24; O 144: -1.82 -0.43 2.08; O 119: 5.13 1.42 0.34; O 131: 4.09 -1.16 0.04; O 130: -0.02 2.72 -0.96; O 74: -1.08 0.49 -2.66; Zn 66: 4.08 3.06 -0.36; O 77: -0.31 -2.80 0.86; O 141: 4.00 1.93 3.05; O 87: 0.93 1.23 3.40; Ga 49: 0.27 -2.89 -0.89; Ga 11: 0.97 3.64 0.25; Ga 56: 4.94 0.20 -1.03; Ga 6: 3.28 3.59 2.72; O 134: -1.23 -2.57 -1.92; Ga 19: -3.16 0.70 1.45; O 116: 2.80 -0.70 4.10; Ga 21: 0.38 2.96 3.30; Ga 58: 2.60 -0.93 -2.81; O 138: -0.12 3.73 1.75; Ga 27: -1.79 -1.13 -3.19; O 98: 3.09 3.57 -1.98; O 146: -0.17 -1.24 3.68", "nuclei": [{"nucleus": "²H of atom 173", "is": "an H on metal", "neighbours_(and_how_many_O_each_metal_has)": "Ga at 1.62 Å (3 O), Ga at 2.13 Å (4 O); nearest O at 2.66 and 2.74 Å", "C_Q_MHz": {"r²SCAN": 0.071, "LAK": 0.074, "HSE06": 0.072}, "η": {"r²SCAN": 0.16, "LAK": 0.16, "HSE06": 0.17}}, {"nucleus": "²H of atom 174", "is": "an H on metal", "neighbours_(and_how_many_O_each_metal_has)": "Ga at 1.69 Å (4 O), Zn at 1.74 Å (4 O); nearest O at 2.44 and 2.53 Å", "C_Q_MHz": {"r²SCAN": 0.046, "LAK": 0.048, "HSE06": 0.047}, "η": {"r²SCAN": 0.82, "LAK": 0.81, "HSE06": 0.82}}, {"nucleus": "¹⁷O of atom 104", "is": "the most changed O within 4 Å", "neighbours_(and_how_many_O_each_metal_has)": "Ga at 1.83 Å (4 O), Ga at 1.94 Å (5 O), Ga at 1.96 Å (4 O)", "from_the_defect_Å": 2.61, "in_the_perfect_film": "Ga at 1.83 Å (4 O), Ga at 1.92 Å (5 O), Ga at 1.93 Å (5 O)", "moved_from_there_Å": 0.26, "in_the_perfect_film_in_r²SCAN": {"C_Q_MHz": 5.42, "η": 0.72}, "C_Q_MHz": {"r²SCAN": 5.68, "LAK": 5.26, "HSE06": 5.89}, "η": {"r²SCAN": 0.52, "LAK": 0.5, "HSE06": 0.53}}, {"nucleus": "⁷¹Ga of atom 39", "is": "the nearest metal to an H on metal", "neighbours": "O at 1.81, 1.85 and 1.85 Å; H at 1.62 Å; nearest metal Ga at 3.09 Å", "from_the_defect_Å": 1.62, "in_the_perfect_film": "O at 1.81, 1.84, 1.85 and 1.86 Å; nearest metal Ga at 3.09 Å", "moved_from_there_Å": 0.05, "in_the_perfect_film_in_r²SCAN": {"C_Q_MHz": -9.6, "η": 0.85}, "C_Q_MHz": {"r²SCAN": -9.8, "LAK": -9.9, "HSE06": -10.3}, "η": {"r²SCAN": 0.75, "LAK": 0.73, "HSE06": 0.74}}, {"nucleus": "⁷¹Ga of atom 50", "is": "the nearest metal to an H on metal", "neighbours": "O at 1.87, 1.92, 1.96 and 1.97 Å; H at 1.69 Å; nearest metal Zn at 2.77 Å", "from_the_defect_Å": 1.69, "in_the_perfect_film": "O at 1.90, 1.92, 1.92, 1.93 and 1.96 Å; nearest metal Ga at 2.76 Å", "moved_from_there_Å": 0.27, "in_the_perfect_film_in_r²SCAN": {"C_Q_MHz": 20.5, "η": 0.43}, "C_Q_MHz": {"r²SCAN": 16.0, "LAK": 16.3, "HSE06": 16.4}, "η": {"r²SCAN": 0.49, "LAK": 0.48, "HSE06": 0.52}}], "other_atoms_within_4_Å": {"columns": "the atom (and its neighbours), its distance from the defect in Å, C_Q in MHz in the perfect film in r²SCAN, the same here in r²SCAN, LAK and HSE06, and η here in r²SCAN", "rows": ["Zn 70 (4 O and 1 H, was 4 O) 1.74 -26.3 17.8 18.3 18.0 0.35", "Ga 59 (4 O and 1 H, was 5 O) 2.13 12.2 30.5 30.9 31.6 0.65", "O 164 (Ga2Zn2) 2.44 2.17 4.20 4.01 4.34 0.29", "O 155 (Ga2Zn) 2.53 4.48 5.32 4.95 5.49 0.76", "O 166 (Ga4, was Ga3) 2.53 2.56 -1.61 -1.52 -1.66 0.93", "O 135 (Ga3) 2.74 5.18 5.09 4.64 5.36 0.25", "O 144 (Ga3) 2.80 4.24 4.68 4.30 4.93 0.69", "O 119 (Ga2Zn) 2.84 4.39 4.56 4.28 4.69 0.79", "O 131 (Ga3) 2.86 5.32 5.19 4.80 5.40 0.59", "O 130 (Ga2Zn) 2.88 5.23 5.33 4.93 5.52 0.61", "O 74 (Ga3) 2.91 4.73 4.82 4.47 4.99 0.33", "Zn 66 (4 O) 2.93 17.6 -17.3 -17.6 -17.9 0.72", "O 77 (Ga2Zn) 2.94 4.94 4.53 4.28 4.69 0.54", "O 141 (Ga2Zn) 2.95 6.20 6.13 5.74 6.31 0.44", "O 87 (Ga2Zn) 2.98 -4.89 5.02 4.64 5.21 0.93", "Ga 49 (4 O) 3.04 10.0 9.8 9.8 10.3 0.95", "Ga 11 (4 O) 3.04 -15.5 17.1 17.0 17.6 0.94", "Ga 56 (5 O) 3.26 -15.2 -12.9 -13.0 -13.3 0.77", "Ga 6 (4 O) 3.37 10.0 7.4 7.4 7.7 0.26", "O 134 (Ga3Zn) 3.44 1.86 1.71 1.54 1.86 0.83", "Ga 19 (5 O) 3.54 10.9 10.6 10.7 10.8 0.71", "O 116 (Ga2Zn2) 3.74 -3.07 -2.67 -2.54 -2.82 0.93", "Ga 21 (4 O) 3.75 -17.7 -16.3 -16.3 -17.0 0.72", "Ga 58 (5 O) 3.77 -16.5 -20.8 -20.9 -21.6 0.50", "O 138 (Ga2Zn) 3.82 5.67 5.75 5.33 5.91 0.31", "Ga 27 (5 O) 3.83 -9.2 9.0 9.0 -9.5 0.98", "O 98 (Ga2Zn) 3.86 5.92 5.88 5.50 6.08 0.55", "O 146 (Ga4) 3.88 1.64 -1.63 -1.58 -1.64 0.77"]}, "run_times": ["r²SCAN ground state, with core levels and field gradients, in VASP, 2 runs (174 to 175 atoms): 604 to 838 s each on 16 vCPUs (AMD EPYC, Intel Xeon).", "LAK ground state, with core levels and field gradients, in VASP (175 atoms): 584 s on 16 vCPUs (Intel Xeon).", "HSE06 ground state, with core levels and field gradients, in VASP (175 atoms): 4,439 s on 16 vCPUs (AMD EPYC)."]}